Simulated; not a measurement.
{"formula": "Cu3(P2O7)2", "space_group": "P-1", "property": "magnetic ground state among collinear orders", "method": {"name": "r²SCAN", "program": "dft", "known_error": "On insulators without a U in our tests, it told rightly whether a magnet has a net moment or is an antiferromagnet in 124 of 135, missed measured ordered moments by 0.4 μB on average, and gave an order to 9 of 22 that really have none. Its competing phases and elements may have used any of our builds. Put on one zero, their energies agreed within 0.13 meV per atom in nine of ten, but about one magnetic run in fifty ended in another state."}, "notes": ["The moments are spins alone, and a site's is that within a sphere whose radius is about 0.4 of its atom's shortest bond.", "A label such as Cu1 counts that element's sites, in the structure's order."], "caution": "Some of these results are doubtful; see the notes after them.", "values": {"magnetic_order": "ferromagnetic", "kind_of_order_is_decided_in_this_method": false, "net_moment_μB_per_formula_unit": 1.0, "magnetisation_T": 0.048, "site_moments_μB": {"Cu1": 0.74, "O1": 0.05, "O7": 0.04}, "list_of_orders": [{"order": "spins opposed in all of the Cu1–Cu1 pairs at 4.56 Å, all at 7.16 Å and none at 8.12 Å", "energy_meV_per_magnetic_atom": -0.4}, {"order": "spins opposed in all of the Cu1–Cu1 pairs at 4.56 Å, none at 7.16 Å and none at 8.12 Å", "energy_meV_per_magnetic_atom": -0.3}, {"order": "spins opposed in none of the Cu1–Cu1 pairs at 4.56 Å, all at 7.16 Å and none at 8.12 Å", "energy_meV_per_magnetic_atom": -0.2}, {"order": "spins opposed in all of the Cu1–Cu1 pairs at 4.56 Å, all at 7.16 Å and all at 8.12 Å", "energy_meV_per_magnetic_atom": -0.2}, {"order": "parallel spins", "energy_meV_per_magnetic_atom": 0}]}, "structure": {"cell": {"a": 4.564, "b": 7.156, "c": 8.121, "alpha": 72.32, "beta": 76.46, "gamma": 76.07}, "sites": [["Cu", "1a", 0, 0, 0], ["Cu", "2i", 0.0241, 0.735, 0.4556], ["P", "2i", 0.3558, 0.3427, 0.7814], ["P", "2i", 0.4059, 0.7686, 0.7029], ["O", "2i", 0.1941, 0.225, 0.9483], ["O", "2i", 0.2193, 0.3899, 0.6138], ["O", "2i", 0.2432, 0.2633, 0.3376], ["O", "2i", 0.2712, 0.8441, 0.5335], ["O", "2i", 0.32, 0.5573, 0.8133], ["O", "2i", 0.2991, 0.7484, 0.2475], ["O", "2i", 0.288, 0.912, 0.8147]], "relaxed_in": "r²SCAN", "starting_structure": "a calculated one from the Alexandria database"}, "ground_state": {"method": "r²SCAN", "program": "dft", "energy_above_hull_meV_per_atom": 53}, "notes_on_the_results": {"notes": ["By their coarse meshes of k-points, the list's energies can be several meV off.", "The lowest orders that were compared lie within 1 meV per magnetic atom of each other, so in this method the crystal would order only below about 10 K, if at all, unless other pairs of spins couple more strongly.", "The magnetic order is undecided, since the lowest states are too close to rank with confidence. One of them has opposed spins and no net moment, and the values are for another.", "No state is clearly lower than this one, of those found from nine collinear starts. The list's distances and energies, per magnetic atom, are from rougher runs with fewer k-points, on the structure relaxed from parallel spins. With the full k-points, and relaxed only where that promised a gain, the best other state lies 0.4 meV per magnetic atom lower. That is so slight that parallel spins are shown by convention. The list leaves out further states, from −0.1 up. The atoms that count as magnetic here are 1/3 of the Cu.", "Without a U, the gap in r²SCAN of a compound with moments on an open d shell can be several times too narrow."]}}